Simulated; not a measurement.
{"title": "SiH₄(g) → SiH₃* + H*, at an atom of a step's edge and a top atom bonded to it (bare C and bare Si) on otherwise H-covered 4H-SiC(0001) with bilayer steps", "sort": "dissociative adsorption", "process": "epitaxy on 4H-SiC from the vapour, or its doping, pretreatment or contamination", "equation": "SiH₄(g) → SiH₃* + H*", "surface": "H-covered 4H-SiC(0001) with bilayer steps: the face that ends in Si, with a strip of the top bilayer, four zigzag chains wide, that runs along ⟨11-20⟩ and repeats every eight. The slab is two atomic layers thinner between the strips. The site is at the edge that ends in atoms with one dangling bond each. At the other edge, a top atom of Si is bonded to the lower terrace, and one of C bears two H. The terraces are far narrower than an off-axis wafer's, and only one of the polytype's two sorts of bilayer is on top. Each dangling bond bears H, except at the reacting site. The site is an atom of a step's edge and a top atom bonded to it (C and Si), which are bare. What it costs to uncover a site isn't counted. In the equation, * marks a group on the surface.", "molecules": ["silane"], "series": [{"series": "dissociative adsorption, as the site changes (reaction: SiH₄(g) → SiH₃* + H*; crystal: 4H-SiC; face: (0001) with bilayer steps; cover of the other sites: H)", "what_changes": "the site", "here": "at an atom of a step's edge and a top atom bonded to it (bare C and bare Si)"}, {"series": "dissociative adsorption, as the reaction changes (crystal: 4H-SiC; face: (0001) with bilayer steps; cover of the other sites: H; at an atom of a step's edge and a top atom bonded to it (bare C and bare Si))", "what_changes": "the reaction", "here": "SiH₄(g) → SiH₃* + H*"}, {"series": "dissociative adsorption, as the face changes (reaction: SiH₄(g) → SiH₃* + H*; crystal: 4H-SiC; cover of the other sites: H; site: an atom of a step's edge and a top atom bonded to it)", "what_changes": "the face", "here": "(0001) with bilayer steps, at an atom of a step's edge and a top atom bonded to it (bare C and bare Si)"}], "method": {"slab": "The slab has 6 atomic layers, and was built at the bulk's r²SCAN+rVV10 lattice constants. Its lowest two layers are held, as is the underside's ending of H. The top's reconstruction and cover were chosen, and weren't tested against others. For this record DFT relaxed all but the 96 held atoms of the slab's 222 (Si₈₀C₈₀H₆₂), in a periodic cell of 12.30 by 21.30 Å at 90° (2.62 nm²) that is 22.5 Å high.", "dft": "Plane-wave PAW DFT in our DFT code, with a cutoff of 510 eV (around which the plane waves fade out), the single k-point (0.25, 0.25), Gaussian smearing of 0.02 eV and a dipole correction. Each gas is one molecule in a box, at the same cutoff. Structures were converged on r²SCAN+rVV10's own forces, to 0.03 eV/Å unless a doubt says otherwise, by our optimiser, in which a learned potential only chooses the next point. Each energy is then a single point with a search for lower electronic states, magnetic ones included. The values in HSE06-D3(BJ), rev-vdW-DF2, RPBE and ωB97M-V are such single points on r²SCAN+rVV10's structures, and not those methods' own minima or saddles. RPBE has no dispersion term, so can put a state that dispersion binds, as it does a large adsorbed molecule, far too high.", "search": "Paths were searched with the potential PET-MAD (PET-MAD-S 1.6, learned from r²SCAN without spin), with D3(BJ) added. From 2 choices of reacting atoms it relaxed 98 poses with the bonds half made, tried to climb from 6 of them to saddles, and drove the bonds from 10 other starts, and found 10 paths, repeats included. The choices were of these sorts: SiH₃ goes to the C atom and H to the Si atom; SiH₃ goes to the Si atom and H to the C atom. 3 of the lowest paths were then tried in DFT. The record gives one that runs downhill from the gas if there is one, and otherwise the lowest, preferring those without side reactions. Each saddle has a negative curvature in DFT, and was followed down on both sides. A lower path, or another reaction altogether, may exist. Any barrier between the gas and the path's start wasn't searched for in DFT.", "zero_point_terms": "They are harmonic, from the vibrations of 15 atoms at and around the reacting bonds, with all the others held. Each is for r²SCAN+rVV10's own states, and needn't suit a method whose value is between others.", "warnings": "The optimiser's points go through the program's interface for dynamics, which can warn of a trajectory's energy whenever the search jumps to an unrelated structure. A real change of electronic state at a given structure shows against its single point, and is then listed as a doubt."}, "known_errors": ["This sort of step missed our check against measurements. Against 3 measured activation energies of hydrides' and HCl's sticking on Si(001) and Ge(001), with zero-point terms added and the lowest of our mechanisms for each, r²SCAN+rVV10 was off by 0.33 eV on average (98% of their mean size), and too low in each. On the same structures the error was 0.26 eV (77%) in HSE06-D3(BJ), 0.21 eV (62%) in rev-vdW-DF2, 0.19 eV (57%) in RPBE. An apparent activation energy of sticking is only a rough measure of the saddle's energy from the gas.", "In 94 random steps of this kind, a second search with two to four times the tries found a path more than 0.1 eV lower, or one with no barrier, in 6, where barriers averaged 1.0 eV. Six slower ones hadn't ended, and neither search can find a mechanism that wasn't among its routes.", "On our structures, mostly of non-metals, VASP's single points repeated 133 of r²SCAN+rVV10's barriers to 0.008 eV on average (1% of their mean size), and 159 reaction energies to 0.012 eV (1%). A finer k-mesh moved such values by under 0.01 eV on average (under 1%), and by 0.17 eV at most.", "Energies are electronic ones, extrapolated to no smearing, with no zero-point, thermal or entropy terms and no spin–orbit coupling. They hold for this slab and coverage, and the slab's size wasn't varied for this case."], "reacting_bonds": {"site_and_mechanism": "SiH₃ goes to the C atom and H to the Si atom", "bonds_to_form": ["Si223–C30", "H224–Si15"], "bonds_to_break": ["Si223–H224"]}, "outcome": "One saddle was found on the path.", "values": [{"quantity": "barrier", "definition": "The energy of the saddle less that of the path's start.", "eV": {"r²SCAN+rVV10": 0.17, "HSE06-D3(BJ)": 0.09, "rev-vdW-DF2": 0.19, "RPBE": 0.27, "ωB97M-V": 0.18}, "agreement": "The slab's 4 methods with dispersion span 0.10 eV, or 59% of r²SCAN+rVV10's value.", "zero_point_term_to_add_eV": {"r²SCAN+rVV10": 0.01}}, {"quantity": "saddle's energy from the gas", "definition": "The energy of the saddle less that of the reactants apart. It's negative where the saddle lies below the gas's level.", "eV": {"r²SCAN+rVV10": -0.29, "HSE06-D3(BJ)": -0.47, "rev-vdW-DF2": -0.22, "RPBE": 0.28, "ωB97M-V": -0.31}, "agreement": "The slab's 4 methods with dispersion agree on the sign, and span 0.25 eV, or 86% of r²SCAN+rVV10's value. RPBE, without dispersion, has the opposite sign to r²SCAN+rVV10.", "zero_point_term_to_add_eV": {"r²SCAN+rVV10": 0.07}}, {"quantity": "reverse barrier", "definition": "The energy of the saddle less that of the path's end.", "eV": {"r²SCAN+rVV10": 2.36, "HSE06-D3(BJ)": 2.41, "rev-vdW-DF2": 2.27, "RPBE": 2.07, "ωB97M-V": 2.49}, "agreement": "The slab's 4 methods with dispersion span 0.22 eV, or 9% of r²SCAN+rVV10's value.", "zero_point_term_to_add_eV": {"r²SCAN+rVV10": -0.06}}, {"quantity": "adsorption energy", "definition": "The energy of the path's start less that of the reactants apart. It's negative where the gas binds, before it reacts. Only places near the reacting sites were searched.", "eV": {"r²SCAN+rVV10": -0.47, "HSE06-D3(BJ)": -0.57, "rev-vdW-DF2": -0.42, "RPBE": 0.01, "ωB97M-V": -0.49}, "agreement": "The slab's 4 methods with dispersion agree on the sign, and span 0.15 eV, or 32% of r²SCAN+rVV10's value.", "zero_point_term_to_add_eV": {"r²SCAN+rVV10": 0.06}}, {"quantity": "reaction energy", "definition": "The energy of the path's end less that of the reactants apart. It's negative where the step releases energy. The product is the minimum in which this path ends, and may not be the lowest.", "eV": {"r²SCAN+rVV10": -2.65, "HSE06-D3(BJ)": -2.89, "rev-vdW-DF2": -2.49, "RPBE": -1.79, "ωB97M-V": -2.8}, "agreement": "The slab's 4 methods with dispersion agree on the sign, and span 0.40 eV, or 15% of r²SCAN+rVV10's value. RPBE, without dispersion, has the same sign as r²SCAN+rVV10.", "zero_point_term_to_add_eV": {"r²SCAN+rVV10": 0.13}}, {"quantity": "reaction energy to the lowest product found", "definition": "The same equation's energy, to the lowest product of a separate search over sites and conformers, which a learned potential proposed and DFT relaxed. No path to that product was calculated. This case's series take this value. Its route or site, before it relaxed: SiH₃ goes to the Si atom and H to the C atom. In it Si15 is bonded to C31, C30, C27 and Si223; C30 is bonded to H224, Si14, Si46 and Si15; Si223 is bonded to H225, H227, H226 and Si15; H224 is bonded to C30.", "eV": {"r²SCAN+rVV10": -2.89, "HSE06-D3(BJ)": -3.1, "rev-vdW-DF2": -2.75, "RPBE": -2.28, "ωB97M-V": -2.94}, "agreement": "The slab's 4 methods with dispersion agree on the sign, and span 0.35 eV, or 12% of r²SCAN+rVV10's value. RPBE, without dispersion, has the same sign as r²SCAN+rVV10."}], "rate_constants": {"about": "log₁₀ of rates in s⁻¹ over one saddle at one site, by harmonic transition-state theory. Each takes its method's energies, and r²SCAN+rVV10's quantum vibrations of the atoms that the zero-point terms cover, with those under 50 cm⁻¹ raised to that. The spread is that of the methods with dispersion. It isn't the whole error, since tunnelling, other paths, anharmonic motion and the other atoms' entropy are left out. None is given where a barrier is too low for the theory, or from a molecule that the method binds by under 3kT. They haven't been checked against measurements, and aren't rates of growth or etching.", "tables": [{"of": "From the gas over the saddle. It's for a free site and an ideal gas at 1 Torr, and holds while adsorbed molecules mostly desorb again. None is given where they would mostly fill the site.", "rates": [{"celsius": 1100, "log10_per_second": {"r²SCAN+rVV10": 3.2, "HSE06-D3(BJ)": 3.8, "rev-vdW-DF2": 2.9, "RPBE": 1.1, "ωB97M-V": 3.2}, "spread_in_decades": 0.9}, {"celsius": 1350, "log10_per_second": {"r²SCAN+rVV10": 3.1, "HSE06-D3(BJ)": 3.7, "rev-vdW-DF2": 2.9, "RPBE": 1.4, "ωB97M-V": 3.2}, "spread_in_decades": 0.8}, {"celsius": 1600, "log10_per_second": {"r²SCAN+rVV10": 3.1, "HSE06-D3(BJ)": 3.6, "rev-vdW-DF2": 2.9, "RPBE": 1.6, "ωB97M-V": 3.2}, "spread_in_decades": 0.7}]}, {"of": "From the path's start over the saddle. The molecule can desorb instead, so this doesn't rank gases by how readily they react.", "rates": [{"celsius": 1100, "log10_per_second": {"r²SCAN+rVV10": 10.8, "HSE06-D3(BJ)": 11.1, "rev-vdW-DF2": 10.7, "RPBE": null, "ωB97M-V": 10.7}, "spread_in_decades": 0.4}, {"celsius": 1350, "log10_per_second": {"r²SCAN+rVV10": null, "HSE06-D3(BJ)": 11.1, "rev-vdW-DF2": null, "RPBE": null, "ωB97M-V": 10.8}}, {"celsius": 1600, "log10_per_second": {"r²SCAN+rVV10": null, "HSE06-D3(BJ)": 11.1, "rev-vdW-DF2": null, "RPBE": null, "ωB97M-V": null}}]}, {"of": "Backwards from the path's end over the saddle.", "rates": [{"celsius": 1100, "log10_per_second": {"r²SCAN+rVV10": 4.7, "HSE06-D3(BJ)": 4.5, "rev-vdW-DF2": 5.0, "RPBE": 5.7, "ωB97M-V": 4.2}, "spread_in_decades": 0.8}, {"celsius": 1350, "log10_per_second": {"r²SCAN+rVV10": 6.0, "HSE06-D3(BJ)": 5.8, "rev-vdW-DF2": 6.3, "RPBE": 6.9, "ωB97M-V": 5.6}, "spread_in_decades": 0.7}, {"celsius": 1600, "log10_per_second": {"r²SCAN+rVV10": 7.0, "HSE06-D3(BJ)": 6.8, "rev-vdW-DF2": 7.2, "RPBE": 7.7, "ωB97M-V": 6.6}, "spread_in_decades": 0.6}]}]}, "states": {"about": "All of these are r²SCAN+rVV10's, unless a key names another method. An atom's number is its place in the cell, and a bonded neighbour is any atom within about 1.3 times the sum of the covalent radii, which at a saddle can be a mere contact. Energies count from the surface before the step, with any arriving gas far away. An imaginary wavenumber is from DFT's curvature along a direction that the optimiser's model gave, so its size is a lower limit. Stiff vibrations are the harmonic ones above 1300 cm⁻¹, of the atoms around the reacting bonds alone. Bader's charges are left out where their basins were doubtful, and on a slab with covalent bonds between like atoms, where their signs can mislead. Löwdin's are on another scale, and are too positive by the electrons that their orbitals miss, as their mean shows. A slab's gap and edges are those of the whole thin slab at its k-points, surface states and underside included, so they aren't the material's own. Those points omit Γ, so they can overstate even the slab's gap, and serve only to compare states. Where a molecule has no bound empty level, its LUMO is a state of its box. The dipole is the whole cell's, and is positive where its positive end is on top.", "in_order": [{"state": "the surface before the step", "is": "a minimum", "stiff_vibrations_per_cm": [2165, 3042], "bonded_neighbours_Å": {"Si15": "C30 1.73, C31 1.83, C27 1.84", "C30": "Si15 1.73, Si14 1.83, Si46 1.84"}, "loewdin_charges_e": {"Si15": 1.16, "C30": -1.04, "mean of all atoms": 0.04}, "gap_eV": {"r²SCAN+rVV10": 2.05, "HSE06-D3(BJ)": 2.69}, "band_edges_from_the_vacuum_eV": {"r²SCAN+rVV10": {"highest_filled": -5.47, "lowest_empty": -3.43}, "HSE06-D3(BJ)": {"highest_filled": -5.84, "lowest_empty": -3.14}}, "dipole_e_Å": -2.35}, {"state": "the arriving gas", "is": "a molecule of SiH₄", "lengths_Å": {"Si223–H224": 1.48}, "stiff_vibrations_per_cm": [2237, 2242, 2243, 2244], "bonded_neighbours_Å": {"Si223": "H226 1.48, H225 1.48, H224 1.48, H227 1.48", "H224": "Si223 1.48"}, "loewdin_charges_e": {"Si223": 0.56, "H224": -0.08, "mean of all atoms": 0.05}, "homo_lumo_gap_eV": {"r²SCAN+rVV10": 8.81, "HSE06-D3(BJ)": 9.0}}, {"state": "the path's start", "is": "a minimum", "energy_eV": -0.47, "lengths_Å": {"Si223–C30": 3.68, "H224–Si15": 1.87, "Si223–H224": 1.53}, "stiff_vibrations_per_cm": [1981, 2138, 2251, 2282, 2300, 3036], "bonded_neighbours_Å": {"Si15": "C30 1.75, C31 1.84, C27 1.86, H224 1.87", "C30": "Si15 1.75, Si14 1.82, Si46 1.83", "Si223": "H225 1.47, H227 1.47, H226 1.48, H224 1.53", "H224": "Si223 1.53, Si15 1.87"}, "loewdin_charges_e": {"Si15": 1.12, "C30": -1.07, "Si223": 0.67, "H224": -0.11, "mean of all atoms": 0.04}, "gap_eV": {"r²SCAN+rVV10": 2.35, "HSE06-D3(BJ)": 2.97}, "dipole_e_Å": -1.93}, {"state": "the saddle", "is": "a saddle", "energy_eV": -0.29, "lengths_Å": {"Si223–C30": 2.69, "H224–Si15": 1.7, "Si223–H224": 1.63}, "angles_deg": {"H224–Si223–C30": 69, "Si223–H224–Si15": 109}, "imaginary_wavenumber_per_cm": 146, "stiff_vibrations_per_cm": [1381, 1536, 2134, 2153, 2265, 2309, 3036], "bonded_neighbours_Å": {"Si15": "H224 1.70, C30 1.77, C31 1.85, C27 1.86, Si223 2.71", "C30": "Si15 1.77, Si14 1.83, Si46 1.84", "Si223": "H225 1.47, H227 1.47, H226 1.50, H224 1.63, Si15 2.71", "H224": "Si223 1.63, Si15 1.70"}, "loewdin_charges_e": {"Si15": 1.11, "C30": -1.08, "Si223": 0.73, "H224": -0.1, "mean of all atoms": 0.04}, "gap_eV": {"r²SCAN+rVV10": 2.61, "HSE06-D3(BJ)": 3.22}, "dipole_e_Å": -2.2}, {"state": "the path's end", "is": "a minimum", "energy_eV": -2.65, "lengths_Å": {"Si223–C30": 1.91, "H224–Si15": 1.49, "Si223–H224": 2.95}, "stiff_vibrations_per_cm": [2172, 2188, 2209, 2214, 2289, 3028], "bonded_neighbours_Å": {"Si15": "H224 1.49, C31 1.87, C27 1.88, C30 1.90", "C30": "Si15 1.90, Si14 1.90, Si223 1.91, Si46 1.92", "Si223": "H225 1.47, H226 1.49, H227 1.49, C30 1.91", "H224": "Si15 1.49"}, "loewdin_charges_e": {"Si15": 0.96, "C30": -0.99, "Si223": 0.68, "H224": -0.1, "mean of all atoms": 0.04}, "gap_eV": {"r²SCAN+rVV10": 3.35, "HSE06-D3(BJ)": 3.97}, "dipole_e_Å": -2.43}]}, "structures": {"about": "Positions in Å of the reacting groups and the atoms that hold them, with the vacuum along +z. The slab is periodic in its plane, so two bonded atoms may be printed a cell apart. The minima and saddles are r²SCAN+rVV10's.", "the path's start": "Si14 3.12 8.80 12.73; Si15 6.09 8.81 12.49; C27 6.16 6.99 12.14; C30 4.60 9.66 12.12; C31 7.69 9.64 12.11; Si46 4.61 9.77 10.29; Si223 6.16 9.66 15.45; H224 6.16 8.60 14.34; H225 4.76 9.99 15.73; H226 6.84 8.99 16.59; H227 6.94 10.80 14.94", "the saddle": "Si14 3.11 8.79 12.72; Si15 6.09 8.81 12.54; C27 6.16 6.99 12.16; C30 4.60 9.67 12.13; C31 7.69 9.63 12.10; Si46 4.60 9.77 10.29; Si223 5.47 10.56 14.52; H224 6.02 9.05 14.22; H225 4.03 10.71 14.75; H226 6.12 10.47 15.86; H227 6.18 11.62 13.78", "the path's end": "Si14 3.08 8.75 12.76; Si15 6.16 8.74 12.75; C27 6.15 6.98 12.11; C30 4.62 9.70 12.22; C31 7.69 9.62 12.12; Si46 4.62 9.78 10.30; Si223 4.74 11.15 13.46; H224 6.18 8.69 14.24; H225 4.35 12.50 13.03; H226 3.89 10.80 14.62; H227 6.14 11.26 13.96"}, "run_times": ["relaxations with the learned potential PET-MAD and D3(BJ) (222 atoms): 56 s on 8 vCPUs (AMD EPYC).", "search for the step's paths with the learned potential PET-MAD and D3(BJ) (227 atoms): 4,989 s on 16 vCPUs (AMD EPYC).", "r²SCAN+rVV10 relaxation in our DFT code, with the learned potential PET-MAD choosing the steps, 6 runs (222 to 227 atoms): 62 to 162 s each on 16 vCPUs (AMD EPYC).", "r²SCAN+rVV10 single point in our DFT code, with a search for lower electronic states, 9 runs (222 to 227 atoms): 159 to 303 s each on 16 vCPUs (AMD EPYC, AMD EPYC 9755, Intel Xeon, Intel Xeon 6975P-C).", "r²SCAN+rVV10 relaxation of a molecule in our DFT code, with the learned potential PET-MAD choosing the steps (5 atoms): 19 s on 8 vCPUs (AMD EPYC).", "r²SCAN+rVV10 single point of a molecule in our DFT code, with a search for lower electronic states (5 atoms): 20 s on 8 vCPUs (AMD EPYC).", "r²SCAN+rVV10 search for saddles and their ends in our DFT code, with the learned potential PET-MAD choosing the steps (227 atoms): 1,717 s on 16 vCPUs (AMD EPYC).", "search for the lowest product with the learned potential PET-MAD and D3(BJ) (227 atoms): 315 s on 16 vCPUs (Intel Xeon).", "rev-vdW-DF2 single point in our DFT code, with a search for lower electronic states, 2 runs (222 to 227 atoms): 130 to 176 s each on 16 vCPUs (AMD EPYC, Intel Xeon Platinum 8488C).", "RPBE single point in our DFT code, with a search for lower electronic states, 2 runs (222 to 227 atoms): 99 to 185 s each on 16 vCPUs (AMD EPYC, AMD EPYC 9755).", "HSE06-D3(BJ) single point in our DFT code, with a search for lower electronic states (227 atoms): 37 s on one H100.", "ωB97M-V single point in our DFT code, with a search for lower electronic states (227 atoms): 88 s on one H100.", "rev-vdW-DF2 single point of a molecule in our DFT code, with a search for lower electronic states (5 atoms): 10 s on 8 vCPUs (AMD EPYC).", "RPBE single point of a molecule in our DFT code, with a search for lower electronic states (5 atoms): 6 s on 8 vCPUs (AMD EPYC).", "HSE06-D3(BJ) single point of a molecule in our DFT code, with a search for lower electronic states (5 atoms): 15 s on 8 vCPUs (AMD EPYC).", "ωB97M-V single point of a molecule in our DFT code, with a search for lower electronic states (5 atoms): 37 s on 8 vCPUs (AMD EPYC).", "HSE06-D3(BJ) single point in our DFT code, with a search for lower electronic states (222 atoms): 28 s on one H200.", "ωB97M-V single point in our DFT code, with a search for lower electronic states (222 atoms): 86 s on one H200.", "rev-vdW-DF2 single points on 3 structures in our DFT code, with a search for lower electronic states (227 atoms): 471 s on 16 vCPUs (AMD EPYC).", "RPBE single points on 3 structures in our DFT code, with a search for lower electronic states (227 atoms): 297 s on 16 vCPUs (AMD EPYC).", "HSE06-D3(BJ) single points on 3 structures in our DFT code, with a search for lower electronic states (227 atoms): 67 s on one H200.", "ωB97M-V single points on 3 structures in our DFT code, with a search for lower electronic states (227 atoms): 229 s on one H200.", "r²SCAN+rVV10 force constants by finite differences in our DFT code, 4 runs (222 to 227 atoms): 1,119 to 1,975 s each on 16 vCPUs (AMD EPYC).", "r²SCAN+rVV10 force constants by finite differences in our DFT code (5 atoms): 48 s on 8 vCPUs (AMD EPYC)."]}